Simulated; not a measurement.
{"formula": "Ba6Mg5Ag", "space_group": "Cmmm", "property": "orbital make-up of the electronic states", "method": {"name": "r²SCAN, with Löwdin's projections of the states", "program": "our DFT code", "known_error": "In our tests on 61 crystals, our DFT code and VASP agreed within 0.05 eV on a centre and 1 point on a share nine times in ten, but another choice of orbitals often changes a share by 10 to 60% of itself, and typically moves a centre by 0.1 eV, or by 0.3 for an early metal's d and 0.7 for a metal's p."}, "notes": ["Our DFT code projects the states on free atoms' orbitals, made orthogonal by Löwdin's method, and our own script averages over energy, so counts and shares are approximate.", "A shell's centre is the mean energy of the middle 80% of its filled states, over all its element's atoms, and its marks are the means around their 10% and 90% points. Its count includes its share of the bonds, so a formally empty shell has one too.", "Energies are from the Fermi level, and states are counted down to −12 eV, or −17 for Ba 5p. A shell may have gaps between its marks, so its centre is a mean and needn't be a level. Weight in a distant band can pull a mark far out, and the centre too.", "Densities of states are of both spins, and are converged to about 5%, except beside narrow peaks and in dips. Those at the Fermi level are averaged over about 0.1 eV, so beside a steep edge they take in its tail.", "The rest of the states lies in shells that aren't named, such as most elements' outer s, or in no orbital, as between the atoms. Most metals' empty p shells aren't projected on, so their neighbours' counts and shares take in part of that weight.", "The empty d shell of Ba is projected on for the shares, and not for the counts.", "The d shell of Ba is wide enough to take in part of the neighbours' states, so its weight at the Fermi level can be too high.", "These states are calculated without spin–orbit coupling, which would split Ba 5p."], "structure": {"cell": {"a": 6.106, "b": 18.374, "c": 8.675}, "sites": [["Ba", "4k", 0, 0, 0.2615], ["Ba", "8n", 0, 0.3409, 0.2557], ["Mg", "2b", 0.5, 0, 0], ["Mg", "4i", 0, 0.1695, 0], ["Mg", "4j", 0, 0.1798, 0.5], ["Ag", "2c", 0.5, 0, 0.5]], "relaxed_in": "r²SCAN", "starting_structure": "a calculated one from the Alexandria database"}, "values": {"filled_shells": {"Ba 5p": {"electrons_per_atom": 6.0, "centre_eV": -14.25, "lower_mark_eV": -14.4, "upper_mark_eV": -14.1}, "Ag 4d": {"electrons_per_atom": 9.9, "centre_eV": -4.52, "lower_mark_eV": -4.6, "upper_mark_eV": -4.5}}, "states_at_the_fermi_level_per_eV_per_atom": 0.81, "mean_states_per_eV_per_atom_in_ranges_from_the_fermi_level": {"−1.5 to 0 eV": 0.62, "−0.3 to 0 eV": 1.08, "0 to 0.3 eV": 0.77, "0 to 1.5 eV": 0.79}, "shares_at_the_fermi_level_percent": {"Ba 5d": 66, "the rest": 34}, "states_at_the_fermi_level_per_eV_per_atom_of_its_element": {"Ba 5d": 1.06, "Ag 4d": 0.028}}, "ground_state": {"method": "r²SCAN", "program": "our DFT code", "energy_above_hull_meV_per_atom": 35, "magnetic_order": "none"}, "notes_on_the_results": {"notes": ["Within 1.5 eV of the Fermi level the density of states, per eV and atom and averaged over about 0.1 eV, is highest (1.27) at −0.30 eV. It stays above half of that from −0.68 to +1.08 eV. Within 1.5 eV of the Fermi level it is lowest (0.14) at the lower end of that range."]}, "run_times": {"this_property": ["Our DFT code, r²SCAN single point with density of states, 2 runs (12 atoms, 144 k-points, 1,152-point k-mesh for the density of states): 58 to 60 s each on 16 vCPUs (AMD EPYC).", "Of these, the runs added for the analysis of the shells (methods run: r²SCAN) used 15 vCPU-minutes.", "Of these, the runs added for the analysis of the Fermi level (methods run: r²SCAN) used 16 vCPU-minutes.", "A calculation may also rest on runs that weren't added for it."]}}